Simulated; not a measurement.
{"formula": "CaLuNi2Al4", "space_group": "Amm2", "property": "orbital make-up of the electronic states", "method": {"name": "r²SCAN, with Löwdin's projections of the states", "program": "our DFT code", "known_error": "In our tests on 61 crystals, our DFT code and VASP agreed within 0.05 eV on a centre and 1 point on a share nine times in ten, but another choice of orbitals often changes a share by 10 to 60% of itself, and typically moves a centre by 0.1 eV, or by 0.3 for an early metal's d and 0.7 for a metal's p."}, "notes": ["Our DFT code projects the states on free atoms' orbitals, made orthogonal by Löwdin's method, and our own script averages over energy, so counts and shares are approximate.", "A shell's centre is the mean energy of the middle 80% of its filled states, over all its element's atoms, and its marks are the means around their 10% and 90% points. Its count includes its share of the bonds, so a formally empty shell has one too.", "Energies are from the Fermi level, and states are counted down to −12 eV, or −17 for Lu 5d and Al 3p. A shell may have gaps between its marks, so its centre is a mean and needn't be a level. Weight in a distant band can pull a mark far out, and the centre too.", "Densities of states are of both spins, and are converged to about 5%, except beside narrow peaks and in dips. Those at the Fermi level are averaged over about 0.1 eV, so beside a steep edge they take in its tail.", "The rest of the states lies in shells that aren't named, such as most elements' outer s, or in no orbital, as between the atoms. Most metals' empty p shells aren't projected on, so their neighbours' counts and shares take in part of that weight.", "The empty d shell of Ca is projected on for the shares, and not for the counts.", "The d shells of Ca and Lu are wide enough to take in part of the neighbours' states, so their weight in the filled states and at the Fermi level can be too high.", "r²SCAN puts Lu's filled 4f levels too high, so their centre is too shallow.", "These states are calculated without spin–orbit coupling, which would split Lu 4f."], "structure": {"cell": {"a": 6.938, "b": 4.018, "c": 10.046}, "sites": [["Ca", "2a", 0, 0, 0], ["Lu", "2b", 0.5, 0, 0.1153], ["Ni", "2a", 0, 0, 0.274], ["Ni", "2b", 0.5, 0, 0.8408], ["Al", "4c", 0.1968, 0, 0.7192], ["Al", "4c", 0.3085, 0, 0.3958]], "relaxed_in": "r²SCAN", "starting_structure": "a calculated one from the Open Quantum Materials Database"}, "values": {"filled_shells": {"Lu 5d": {"electrons_per_atom": 2.2, "centre_eV": -2.43, "lower_mark_eV": -6.1, "upper_mark_eV": -0.3}, "Lu 4f": {"electrons_per_atom": 14.0, "centre_eV": -4.96, "lower_mark_eV": -5.0, "upper_mark_eV": -4.9}, "Ni 3d": {"electrons_per_atom": 8.9, "centre_eV": -2.15, "lower_mark_eV": -3.2, "upper_mark_eV": -1.2}, "Al 3p": {"electrons_per_atom": 2.4, "centre_eV": -2.9, "lower_mark_eV": -6.5, "upper_mark_eV": -0.5}}, "states_at_the_fermi_level_per_eV_per_atom": 0.46, "mean_states_per_eV_per_atom_in_ranges_from_the_fermi_level": {"−1.5 to 0 eV": 0.62, "−0.3 to 0 eV": 0.47, "0 to 0.3 eV": 0.43, "0 to 1.5 eV": 0.32}, "shares_at_the_fermi_level_percent": {"Al 3p": 40, "Lu 5d": 20, "Ni 3d": 16, "Ca 3d": 10, "the rest": 14}, "states_at_the_fermi_level_per_eV_per_atom_of_its_element": {"Ca 3d": 0.37, "Lu 5d": 0.72, "Lu 4f": 0.002, "Ni 3d": 0.3, "Al 3p": 0.37}}, "ground_state": {"method": "r²SCAN", "program": "our DFT code", "energy_above_hull_meV_per_atom": 21, "magnetic_order": "none"}, "notes_on_the_results": {"notes": ["Within 1.5 eV of the Fermi level the density of states, per eV and atom and averaged over about 0.1 eV, is highest (0.83) at the lower end of that range. Within 1.5 eV of the Fermi level it is lowest (0.17) at +0.95 eV."]}, "run_times": {"this_property": ["Our DFT code, r²SCAN single point with density of states, 2 runs (8 atoms, 500 k-points, 3,240-point k-mesh for the density of states): 57 to 67 s each on 16 vCPUs (Intel Xeon).", "Of these, the runs added for the analysis of the shells (methods run: r²SCAN) used 15 vCPU-minutes.", "Of these, the runs added for the analysis of the Fermi level (methods run: r²SCAN) used 18 vCPU-minutes.", "A calculation may also rest on runs that weren't added for it."]}}